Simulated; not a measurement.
{"formula": "La2PdGa3Al4", "space_group": "P-4m2", "property": "electric field gradients and quadrupole couplings", "method": {"name": "r²SCAN", "program": "our DFT code", "known_error": "In our tests on 74 crystals, 83 quadrupole couplings of various elements lay typically 10% from the measured ones, and within 25% four times in five, though small ones can be far off."}, "notes": ["The gradients are for atoms at rest. Vzz is the tensor's principal value of largest size. A coupling is the size of eQVzz/h, for the isotope's tabulated quadrupole moment Q (Stone, IAEA, INDC(NDS)-0833, 2021). A site's number counts its element's sites in the structure's order.", "The gradient at Pd is what is left of large parts that cancel. In our repeats of gradients over 0.3 × 10²¹ V/m² that passed our other checks, our DFT code's and VASP's sizes differed by over a quarter at 3 of 36 sites of Pd and 12 of 55 of Pt."], "caution": "Some of these results are doubtful; see the notes after them.", "structure": {"cell": {"a": 4.335, "c": 10.704}, "sites": [["La", "2g", 0, 0.5, 0.2475], ["Pd", "1a", 0, 0, 0], ["Ga", "1b", 0.5, 0.5, 0], ["Ga", "2g", 0, 0.5, 0.6398], ["Al", "1c", 0.5, 0.5, 0.5], ["Al", "1d", 0, 0, 0.5], ["Al", "2g", 0, 0.5, 0.878]], "relaxed_in": "r²SCAN", "starting_structure": "a calculated one from the Alexandria database"}, "values": {"sites": {"La": {"Vzz_1e21_V_per_m2": -4.31, "asymmetry": 0.47, "isotope": "139La", "quadrupole_coupling_size_MHz": 21.5, "highest_NQR_line_MHz": 4.5}, "Pd": {"Vzz_1e21_V_per_m2": -5.6, "asymmetry": 0.0, "isotope": "105Pd", "quadrupole_coupling_size_MHz": 89.3, "highest_NQR_line_MHz": 26.8}, "Ga1": {"Vzz_1e21_V_per_m2": -4.98, "asymmetry": 0.0, "isotope": "69Ga", "quadrupole_coupling_size_MHz": 20.6, "highest_NQR_line_MHz": 10.3}, "Ga2": {"Vzz_1e21_V_per_m2": -0.51, "asymmetry": 0.19, "isotope": "69Ga", "quadrupole_coupling_size_MHz": 2.11, "highest_NQR_line_MHz": 1.06}, "Al1": {"Vzz_1e21_V_per_m2": -1.68, "asymmetry": 0.0, "Vzz_axis": "along c", "isotope": "27Al", "quadrupole_coupling_size_MHz": 5.95, "highest_NQR_line_MHz": 1.79}, "Al2": {"Vzz_1e21_V_per_m2": -1.74, "asymmetry": 0.0, "Vzz_axis": "along c", "isotope": "27Al", "quadrupole_coupling_size_MHz": 6.17, "highest_NQR_line_MHz": 1.85}, "Al3": {"Vzz_1e21_V_per_m2": -1.39, "asymmetry": 0.37, "Vzz_axis": "at right angles to c", "isotope": "27Al", "quadrupole_coupling_size_MHz": 4.93, "highest_NQR_line_MHz": 1.44}}}, "ground_state": {"method": "r²SCAN", "program": "our DFT code", "energy_above_hull_meV_per_atom": 58, "magnetic_order": "none"}, "notes_on_the_results": {"notes": ["By Löwdin's projections, Al1's p orbital along the axis of Vzz holds 0.74 electrons, and the two across it 0.64 each on average; Al2's p orbital along the axis of Vzz holds 0.74 electrons, and the two across it 0.63 each on average; Al3's p orbital along the axis of Vzz holds 0.83 electrons, and the two across it 0.69 each on average. These counts move charge from anions to cations, so they compare only between sites with like neighbours, and to about 0.03 electron. In our tests an imbalance of under 0.2 electron followed the gradient poorly.", "At La, Pd, Ga1 and Ga2, a coarser mesh of k-points may change the gradient by up to a quarter, or by 0.04 × 10²¹ V/m² where it is small."]}, "run_times": {"this_property": ["Our DFT code, r²SCAN single point with electric field gradients, 2 runs (10 atoms): 13 s (968 k-points) and 20 s (1,960 k-points) on 16 vCPUs (AMD EPYC).", "Our DFT code, r²SCAN single point (10 atoms, 432 k-points): 33 s on 4 vCPUs (AMD EPYC).", "Together these used 11 vCPU-minutes."]}}